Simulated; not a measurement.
{"formula": "Ho2ZrS5", "space_group": "Pnma", "property": "dielectric response", "method": {"name": "r²SCAN perturbation theory, at 0 K", "program": "our DFT code", "known_error": "In our tests against measurements, in r²SCAN, electronic permittivities over 5, in transition metals' compounds, were typically 16% too high (12 crystals), and static ones under 20 in those compounds were 13% off (10, mostly measured at room temperature), but no tested crystal had 4f in the core without being an oxide."}, "notes": ["The indices and the reflectance, at normal incidence, hold well below the gap and above the vibrations, and the polarisability is by Clausius and Mossotti's relation. A single permittivity is a mean over directions, and the single index and the reflectance follow from the mean electronic permittivity. The principal indices are listed lowest first, and the birefringence is their spread.", "Tensors have x along a and y in the plane of a and b, and a Born tensor is that of the atom at its site's listed position, with a row for each direction of the field. An element's sites are numbered in the structure's order.", "The listed frequencies are harmonic, at Γ and transverse, with each degenerate set given once. Stability away from Γ wasn't calculated.", "The remaining notes are on the crystal's structure and ground state.", "Ho is calculated as trivalent, with its 4f electrons held in the core, so their moment and levels are left out. Its PAW file is pslibrary's, regenerated with an added f projector that was set by agreement with VASP.", "The gap in r²SCAN is typically 20 to 30% too narrow, by our tests."], "values": {"static_permittivity": 18.3, "electronic_permittivity": 8.28, "ionic_permittivity": 10.1, "refractive_index": 2.88, "principal_refractive_indices": [2.848, 2.865, 2.918], "birefringence": 0.07, "reflectance_below_the_gap": 0.234, "electronic_polarisability_Å3_per_formula_unit": 27.2, "static_permittivity_tensor": [[18.5, 0, 0], [0, 19.7, 0], [0, 0, 16.9]], "electronic_permittivity_tensor": [[8.21, 0, 0], [0, 8.52, 0], [0, 0, 8.11]], "born_charges_e": [{"site": "Ho", "mean": 3.9, "tensor": [[3.95, -0.2, 0.19], [0.13, 3.86, 0.26], [0.04, 0.3, 3.9]]}, {"site": "Zr", "mean": 4.71, "tensor": [[4.62, 0, 0.17], [0, 5.61, 0], [0.44, 0, 3.89]]}, {"site": "S1", "mean": -2.54, "tensor": [[-2.59, 0, -0.21], [0, -2.68, 0], [0.2, 0, -2.35]]}, {"site": "S2", "mean": -2.57, "tensor": [[-2.26, 0, -0.18], [0, -2.65, 0], [-0.17, 0, -2.81]]}, {"site": "S3", "mean": -2.49, "tensor": [[-2.82, 0, -0.01], [0, -2.5, 0], [0.08, 0, -2.14]]}, {"site": "S4", "mean": -2.45, "tensor": [[-2.42, 0, -0.47], [-0.14, -2.75, 0.41], [-0.35, 0.28, -2.19]]}], "infrared_active_frequencies_cm-1": [78, 81, 92, 95, 110, 114, 132, 133, 140, 142, 156, 178, 191, 197, 206, 211, 211, 214, 224, 228, 234, 248, 253, 263, 265, 269, 288, 294, 301, 312, 322, 337, 356, 359, 366], "permittivity_that_each_adds": [0.21, 0.14, 0.01, 0.08, 0.12, 0.16, 0.18, 0.23, 0.55, 0.45, 0.01, 0.32, 0.47, 0.61, 2.46, 0.21, 1.84, 0.02, 0.06, 0.0, 0.33, 0.06, 0.01, 0.71, 0.02, 0.01, 0.0, 0.11, 0.0, 0.14, 0.44, 0.01, 0.06, 0.02, 0.0], "other_optical_frequencies_cm-1": [59, 63, 65, 67, 74, 78, 85, 86, 91, 93, 93, 102, 103, 108, 113, 123, 125, 136, 150, 154, 156, 159, 160, 172, 181, 184, 195, 201, 203, 204, 210, 212, 212, 219, 231, 236, 237, 243, 245, 257, 263, 264, 270, 270, 274, 286, 301, 305, 315, 319, 320, 322, 324, 334, 340, 344, 349, 357], "highest_polar_longitudinal_frequency_cm-1": 367}, "structure": {"cell": {"a": 11.565, "b": 7.702, "c": 7.233}, "sites": [["Ho", "8d", 0.1794, 0.0028, 0.0189], ["Zr", "4c", 0.4943, 0.25, 0.078], ["S", "4c", 0.2086, 0.25, 0.3068], ["S", "4c", 0.3184, 0.25, 0.8291], ["S", "4c", 0.4974, 0.25, 0.4502], ["S", "8d", 0.0962, 0.0369, 0.6596]], "relaxed_in": "r²SCAN", "starting_structure": "a calculated one from the Materials Project"}, "ground_state": {"method": "r²SCAN", "program": "our DFT code", "energy_above_hull_meV_per_atom": 0, "magnetic_order_without_4f_moments": "none"}, "notes_on_the_results": {"notes": ["Of the 10.1 that the ions add to the mean permittivity, 2.46 comes from the vibration at 206 cm⁻¹ (kinetic energy 82% S) and 1.84 from that at 211 cm⁻¹ (81% S and 14% Zr). The lowest vibration that adds 0.1 or more is at 78 cm⁻¹ (89% Ho), and adds 0.21. The polar vibrations' mean frequency, weighted by what each adds and taken over inverse squares, is 174 cm⁻¹.", "The lowest optical vibration's kinetic energy is 88% Ho and 10% S, and the highest one's 97% S.", "The structure's symmetry forbids piezoelectricity."]}, "run_times": {"this_property": ["Our DFT code, r²SCAN DFPT Γ-point phonons, permittivity and Born charges with their ground state (32 atoms, 24 k-points, 144-point k-mesh for the field's response in a reduced basis): 29 min on 16 vCPUs (Intel Xeon)."]}}